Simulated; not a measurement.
{"step": "OSiO* → SiO* + O*", "face": "NiSi(111)", "about": "Part of a survey of atoms and small clusters of C, B, Si and P, some with N or O, which a precursor or co-reactant might leave in the thermal atomic layer deposition of NiSi on itself. The slab was cut from the crystal at rev-vdW-DF2's lattice (a = 5.156, b = 3.364, c = 5.600 Å), and is 8.2 Å thick, with its lowest 57% of atoms held and Ni and Si outermost. In rev-vdW-DF2 it had the lowest surface energy, by only 1 to 3%, of 39 endings of 9 low-index faces that aren't polar, each in its smallest cell, at chemical potentials midway between those of the film's equilibria with its two neighbouring solids. In rev-vdW-DF2's tests of this slab with Cl, CO and an adatom, a finer k-mesh than the energies' moved an energy of adsorption by up to 0.01 eV (0.8%), a wider cell (where the site was the same) by 0.009 eV (0.7%), and more held layers by 0.03 eV (2.3%), where the percentages are of those energies' mean size.", "method": "Plane-wave PAW DFT in our DFT code. rev-vdW-DF2 made the structures and vibrations, from starts that learned potentials proposed, and r²SCAN+rVV10, optB88-vdW and RPBE are single points on those structures. optB88-vdW is close kin to rev-vdW-DF2, so their agreement shows little, and RPBE has no dispersion, so it binds large fragments too weakly. A star marks what is adsorbed. Each fragment is alone in its cell on a clean face, where a film that grows is crowded and rough. Energies are electronic, with no zero-point energy unless they say so. The slab is Ni42Si48, with its lowest 51 atoms held, in a cell of 1.16 nm² by 22.5 Å, with a dipole correction. Its k-mesh is 2×2 shifted for structures and 3×3 shifted for energies, which are extrapolated from a Gaussian smearing of 0.2 eV. Each energy had a search for lower electronic states. rev-vdW-DF2's also tested for a magnet, and the other methods have spin only where it found one. Wavenumbers are with the slab held still, so by the reduced mass the stretch of a bond to one of its atoms is too low, by up to about half where that atom is much the lighter. Reactants and products are each at their lowest found, and apart, from runs that aren't among those timed here. Atoms count as bonded within 1.22 times the sum of their covalent radii plus 0.1 Å, and hollows of different stacking aren't told apart.", "search": "The learned potential PET-MAD began 18 scans and 40 guesses with the bonds half made, and refined the lowest, which it also tried at 24 other places. Another learned potential climbed from 32 copies of the lowest tops. DFT tried 2 of the lowest paths, and a lower one may exist. Moves between sites and conformers are taken to be faster than the step. One calculator jumped between all these structures, which is the likely cause of any warning on its trajectory's energy.", "known_errors": ["Against 15 barriers of small molecules on Ru, Rh, Ir and NiAl, derived from measurements (three are those of functionals that match molecular beams, one of them RPBE), the mean absolute error was 0.41 eV (46% of the mean size) in rev-vdW-DF2, 0.50 (55%) in r²SCAN+rVV10, 0.35 (39%) in optB88-vdW and 0.16 (18%) in RPBE. On average rev-vdW-DF2 put the 7 from the gas 0.56 eV (77%) too low, the 5 splittings on the surface 0.29 eV (31%) too low and the 3 recombinations 0.28 eV (22%) too high. In rev-vdW-DF2, 29 differences between them of over 0.2 eV (0.87 on average) were 58% off, and 86% had the right sign. So rev-vdW-DF2 missed our pass mark (0.2 eV and 25%, with differences under 50% off and 85% right in sign). RPBE met it. Trends between faces are barely tested. No measured case had a halogen, a precursor or a large ligand, or was on Mo or a silicide.", "No measured case had B, Si, P, a bare cluster or a C–C scission, and the error in an energy of formation grows with each atom.", "A random 162 steps were searched again on PET-MAD alone, about three times as hard and from another seed. In rev-vdW-DF2 its top was over 0.1 eV lower (about 14% of a typical barrier) in 24, and that much higher in 11. Only 10 of the lower ones were converged saddles that lead to the products, and those were at most 0.5 eV lower.", "As a test of the program alone, VASP made r²SCAN+rVV10 single points on the same structures for 1099 steps of smaller fragments without spin. Its barriers differed from our DFT code's by a mean 0.004 eV (0.6% of their mean size), and by at most 0.03."], "outcome": "The top is a saddle that was converged on DFT's forces, with a negative curvature along its mode. DFT relaxations from its two sides gave the structures before and after it. Those could stop at 0.05 eV/Å, so either may be a shelf and no true minimum.", "top_above_the_reactants_eV": {"rev-vdW-DF2": 0.41, "r²SCAN+rVV10": 0.49, "optB88-vdW": 0.45, "RPBE": 0.43, "range": "0.08 eV, 18% of their mean size (0.08 eV without RPBE)"}, "reaction_energy_eV": {"rev-vdW-DF2": -0.22, "r²SCAN+rVV10": -0.51, "optB88-vdW": -0.04, "RPBE": -0.3, "range": "0.47 eV, 176% of their mean size (0.47 eV without RPBE)", "signs": "agree"}, "rates": {"about": "By transition-state theory, at kT/h over the highest in free energy of the top and the two sides, with no tunnelling, diffusion or count of equivalent paths. Where two fragments meet, a constant is per site, and is to be multiplied by both coverages. The adsorbate's atoms vibrate harmonically on a rigid slab, with imaginary modes and those under 50 cm⁻¹ raised to that, which understates the entropy of what is loosely bound.", "°C": [200, 300, 400], "forward": {"rev-vdW-DF2_zero_point_change_to_the_top_eV": -0.02, "rev-vdW-DF2_prefactor_over_the_top_at_300_°C_per_s": "3.8e+12", "log10_rate_constant_per_s": {"rev-vdW-DF2": [8.4, 9.1, 9.7], "r²SCAN+rVV10": [7.6, 8.5, 9.1], "optB88-vdW": [8.0, 8.8, 9.4], "RPBE": [8.2, 9.0, 9.5], "range": [0.8, 0.6, 0.6], "range_without_RPBE": [0.8, 0.6, 0.6]}}, "backward": {"rev-vdW-DF2_zero_point_change_to_the_top_eV": -0.03, "rev-vdW-DF2_prefactor_over_the_top_at_300_°C_per_s": "1.0e+13", "log10_rate_constant_per_s": {"rev-vdW-DF2": [6.5, 7.7, 8.5], "r²SCAN+rVV10": [2.7, 4.5, 5.8], "optB88-vdW": [8.1, 9.0, 9.6], "RPBE": [5.5, 6.9, 7.8], "range": [5.4, 4.5, 3.8], "range_without_RPBE": [5.4, 4.5, 3.8]}}}, "in_rev-vdW-DF2": {"apart": {"OSiO*": "O to 1 Si (×2); Si to 3 Si", "O*": "O to 2 Si", "SiO*": "O to 1 Si; Si to 3 Ni and 3 Si"}, "along_the_path": {"before": {"eV_against_the_top_on_the_structures_mesh": -0.06, "parting_O1–Si2_Å": 1.95, "bonded": "O to 2 Si; Si to 1 Ni and 2 Si; O to 1 Si"}, "top": {"eV_against_the_top_on_the_structures_mesh": 0.0, "parting_O1–Si2_Å": 2.54, "bonded": "O to 2 Si; Si to 1 Ni and 2 Si; O to 1 Si"}, "after": {"eV_against_the_top_on_the_structures_mesh": -0.01, "parting_O1–Si2_Å": 3.0, "bonded": "O to 2 Si; Si to 1 Ni and 1 Si; O to 1 Si"}}, "at_the_top": {"bonds_to_the_slab_Å": {"O1–Si(s)": [1.74, 1.74], "Si2–Ni(s)": [2.4], "Si2–Si(s)": [2.65, 2.86], "O3–Si(s)": [1.69]}, "own_bonds_Å": {"Si2–O3": 1.68}, "bader_charge_e": -2.07, "bader_charges_e": {"O1": -1.6, "Si2": 1.15, "O3": -1.62}, "work_function_eV": {"clean": 4.92, "with_it": 4.95}, "d_band_centre_of_the_bonded_atoms_when_clean_eV": -2.02, "largest_move_of_a_slab_atom_Å": 0.12, "wavenumbers_cm-1": "48i 159 195 234 276 474 520 596 734", "structure_Å": "O1 0.00 0.00 0.85; Si2 2.26 0.33 1.96; O3 2.08 1.96 1.61; Si(s) -0.72 1.17 -0.22; Si(s) 0.97 -0.91 -0.27; Ni(s) 3.13 -0.28 -0.20; Si(s) 2.48 2.07 -0.03"}}, "run_times": ["a search for a fragment's poses with the learned potential PET-MAD (93 atoms): 813 s on 16 vCPUs (Intel Xeon).", "a search for a step's saddles with the learned potential PET-MAD (93 atoms): 499 s on 16 vCPUs (AMD EPYC).", "rev-vdW-DF2 search for a saddle and its ends in our DFT code, with the learned potential PET-MAD choosing the steps (93 atoms): 277 s on 16 vCPUs (AMD EPYC).", "rev-vdW-DF2 relaxation of a slab in our DFT code (90 atoms): 40 s on 16 vCPUs (AMD EPYC).", "rev-vdW-DF2 single point on a slab in our DFT code, with a search for lower electronic states, 3 runs (90 to 93 atoms): 17 to 1,011 s each on 16 vCPUs (AMD EPYC, Intel Xeon).", "r²SCAN+rVV10 single point on a slab in our DFT code, with a search for lower electronic states, 2 runs (90 to 93 atoms): 106 to 126 s each on 16 vCPUs (AMD EPYC).", "optB88-vdW single point on a slab in our DFT code, with a search for lower electronic states, 2 runs (90 to 93 atoms): 37 to 163 s each on 16 vCPUs (AMD EPYC, Intel Xeon).", "RPBE single point on a slab in our DFT code, with a search for lower electronic states, 2 runs (90 to 93 atoms): 27 to 57 s each on 16 vCPUs (AMD EPYC).", "searches for saddles and their ends with a learned potential, and not DFT (93 atoms): 8 s on one shared H100.", "rev-vdW-DF2 force constants of an adsorbate by finite differences in our DFT code (93 atoms): 316 s on 16 vCPUs (AMD EPYC)."]}